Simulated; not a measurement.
{"formula": "SrV2O4", "space_group": "Pmmn", "property": "a calculation that gave no result", "of": {"calculation": "magnetocrystalline anisotropy", "settings": {"functional": "r2SCAN", "self-consistent": false}}, "method": {"name": "magnetocrystalline anisotropy, for the crystal as relaxed in r²SCAN+U (U = 1 eV on V)", "program": "dft"}, "notes": ["The remaining notes are on the crystal's structure and ground state.", "In our tests on oxides, the gap in r²SCAN with a U missed measured ones by 0.5 eV on average, and was about as often too wide as too narrow.", "r²SCAN+U can choose the wrong magnetic order, or give one to a crystal that really has none."], "structure": {"origin_choice": 2, "cell": {"a": 5.91, "b": 11.706, "c": 5.219}, "sites": [["Sr", "2a", 0.25, 0.25, 0.1499], ["Sr", "2b", 0.25, 0.75, 0.4486], ["V", "4c", 0, 0, 0], ["V", "4e", 0.25, 0.0075, 0.5067], ["O", "4e", 0.25, 0.0929, 0.8407], ["O", "4e", 0.25, 0.5843, 0.1692], ["O", "8g", 0.0022, 0.5967, 0.6581]], "relaxed_in": "r²SCAN+U (U = 1 eV on V)", "starting_structure": "a guess, made by putting other elements into another crystal's structure, and relaxing or resizing it with learned potentials"}, "ground_state": {"method": "r²SCAN+U", "program": "dft", "energy_above_hull_meV_per_atom": 0, "magnetic_order": "antiferromagnetic"}, "notes_on_the_results": {"notes": ["The anisotropy is not settled, since the spins' response to spin–orbit coupling comes out unstable. An unstable response may be the method's fault, or the calculated collinear order may be no minimum."]}, "run_times": {"this_calculation": ["r²SCAN single point with force-theorem magnetic anisotropy, stopped by an error, 3 runs (28 atoms, 24 k-points, spin-polarised): 51 s to 1.9 min each on 16 vCPUs (AMD EPYC), summing to 3.7 min."]}}